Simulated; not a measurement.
{"formula": "MgRhPtGa", "space_group": "F-43m", "property": "orbital make-up of the electronic states", "method": {"name": "r²SCAN, with Löwdin's projections of the states", "program": "our DFT code", "known_error": "In our tests on 61 crystals, our DFT code and VASP agreed within 0.05 eV on a centre and 1 point on a share nine times in ten, but another choice of orbitals often changes a share by 10 to 60% of itself, and typically moves a centre by 0.1 eV, or by 0.3 for an early metal's d and 0.7 for a metal's p."}, "notes": ["Our DFT code projects the states on free atoms' orbitals, made orthogonal by Löwdin's method, and our own script averages over energy, so counts and shares are approximate.", "A shell's centre is the mean energy of the middle 80% of its filled states, over all its element's atoms, and its marks are the means around their 10% and 90% points. Its count includes its share of the bonds, so a formally empty shell has one too.", "Energies are from the Fermi level, and states are counted down to −12 eV, or −17 for Ga 4s and Ga 4p. A shell may have gaps between its marks, so its centre is a mean and needn't be a level. Weight in a distant band can pull a mark far out, and the centre too.", "Densities of states are of both spins, and are converged to about 5%, except beside narrow peaks and in dips. Those at the Fermi level are averaged over about 0.1 eV, so beside a steep edge they take in its tail.", "The rest of the states lies in shells that aren't named, such as most elements' outer s, or in no orbital, as between the atoms. Most metals' empty p shells aren't projected on, so their neighbours' counts and shares take in part of that weight.", "These states are calculated without spin–orbit coupling, which would split Pt 5d."], "values": {"filled_shells": {"Rh 4d": {"electrons_per_atom": 8.6, "centre_eV": -2.85, "lower_mark_eV": -5.2, "upper_mark_eV": -1.6}, "Pt 5d": {"electrons_per_atom": 9.2, "centre_eV": -4.23, "lower_mark_eV": -5.8, "upper_mark_eV": -2.3}, "Ga 4s": {"electrons_per_atom": 1.2, "centre_eV": -7.98, "lower_mark_eV": -9.8, "upper_mark_eV": -3.0}, "Ga 4p": {"electrons_per_atom": 2.5, "centre_eV": -4.52, "lower_mark_eV": -7.0, "upper_mark_eV": -1.4}}, "states_at_the_fermi_level_per_eV_per_atom": 0.5, "mean_states_per_eV_per_atom_in_ranges_from_the_fermi_level": {"−1.5 to 0 eV": 0.23, "−0.3 to 0 eV": 0.24, "0 to 0.3 eV": 0.64, "0 to 1.5 eV": 0.41}, "shares_at_the_fermi_level_percent": {"Rh 4d": 46, "Ga 4p": 20, "Pt 5d": 19, "Ga 4s": 2, "the rest": 14}, "states_at_the_fermi_level_per_eV_per_atom_of_its_element": {"Rh 4d": 0.91, "Pt 5d": 0.38, "Ga 4s": 0.032, "Ga 4p": 0.39}}, "structure": {"cell": {"a": 6.12}, "sites": [["Mg", "4a", 0, 0, 0], ["Rh", "4c", 0.25, 0.25, 0.25], ["Pt", "4d", 0.75, 0.75, 0.75], ["Ga", "4b", 0.5, 0.5, 0.5]], "relaxed_in": "r²SCAN", "starting_structure": "a calculated one from the Alexandria database"}, "ground_state": {"method": "r²SCAN", "program": "our DFT code", "energy_above_hull_meV_per_atom": 61, "magnetic_order": "none"}, "notes_on_the_results": {"notes": ["Within 1.5 eV of the Fermi level the density of states, per eV and atom and averaged over about 0.1 eV, is highest (0.66) at +0.10 eV. It stays above half of that from −0.08 to +0.88 eV. Within 1.5 eV of the Fermi level it is lowest (0.13) at −0.55 eV."]}, "run_times": {"this_property": ["Our DFT code, r²SCAN single point with density of states (4 atoms, 10×10×10 k-mesh, 19×19×19 k-mesh for the density of states): 16 s on 4 vCPUs (AMD EPYC)."]}}